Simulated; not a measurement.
{"formula": "Sc2Co3Ru", "space_group": "R-3m", "property": "Mössbauer parameters", "of": {"nucleus": "99Ru"}, "method": {"name": "r²SCAN", "program": "dft", "known_error": "In our tests its isomer shifts missed 11 measured ones by 0.06 mm/s on average, of a range of 1.9."}, "notes": ["The parameters are for atoms at rest. Velocities are for the γ ray of 89.4 keV. The coupling is eQVzz, for the excited level's tabulated quadrupole moment Q of +231 mb (Stone, IAEA, INDC(NDS)-0833, 2021).", "The hyperfine field rests on the calculated magnetic order, leaves out its orbital and dipolar parts, which can be as large, and isn't given as a value. In our tests on two oxides, with parallel spins, it was 0.9 and 2.9 times the measured one.", "The isomer shift is against Ru metal, from the density at the nucleus by a straight line that is fitted to the measured shifts of 11 sites. Four of those are complex ions, which we calculated in salts of our own choice. We haven't compared this nucleus's calculated couplings with measured ones.", "The gradients are those of the magnetic state, whose order, uneven filling of the orbitals or slight distortion can give a site a gradient or an asymmetry that the structure's symmetry forbids.", "The remaining notes are on the crystal's structure and ground state.", "r²SCAN puts the magnetic metals Cr, Fe and Co too low in energy beside many of their compounds, so one that has been made can seem unstable, most of all where that element is among its competing phases.", "r²SCAN can give a metal moments that are too large, or that the real one lacks, and can choose the wrong order."], "caution": "The crystal's structure or ground state is in some doubt; see the notes after the results.", "structure": {"cell": {"a": 4.95, "c": 12.298}, "sites": [["Sc", "6c", 0, 0, 0.3748], ["Co", "9d", 0.5, 0, 0.5], ["Ru", "3a", 0, 0, 0]], "relaxed_in": "r²SCAN", "starting_structure": "a calculated one from the Alexandria database"}, "values": {"sites": {"Ru": {"isomer_shift_mm_per_s": 0.23, "quadrupole_coupling_mm_per_s": -0.46, "Vzz_1e21_V_per_m2": -5.95, "asymmetry": 0, "Vzz_axis": "along c", "contact_hyperfine_field_T": null}}}, "ground_state": {"method": "r²SCAN", "program": "dft", "energy_above_hull_meV_per_atom": 3, "magnetic_order": "ferromagnetic"}, "notes_on_the_results": {"notes": ["At Ru the calculation gives a contact hyperfine field of −24.3 T, counted as positive along the crystal's net spin moment.", "By Löwdin's projections, Ru's d orbitals hold 7.53 electrons, and dxy + dx²−y² − (dxz + dyz)/2 − dz² is +0.13, with z along the axis of Vzz. These counts move charge from anions to cations, so they compare only between sites with like neighbours, and to about 0.03 electron. A positive imbalance makes Vzz more positive, but uneven p orbitals, which aren't counted, often outweigh it.", "The remaining notes are on the crystal's structure and ground state.", "The search of magnetic orders also led to another form, with space group C2/m and 14.52 Å³ per atom, which is 4 meV per atom lower.", "The ground state leaves out spin–orbit coupling, which is strong on Ru, and can change or remove the moments, and with them the order and any gap."]}, "run_times": {"this_property": ["r²SCAN single point with electric field gradients, 2 runs (6 atoms, spin-polarised): 36 s (13×13×13 k-mesh) and 57 s (17×17×17 k-mesh) on 16 vCPUs.", "r²SCAN single point (6 atoms, 1,024 k-points, spin-polarised): 64 s on 4 vCPUs (AMD EPYC).", "Together these used 29 vCPU-minutes."]}}